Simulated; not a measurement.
{"formula": "Y2ScGa", "space_group": "P4/mmm", "property": "relaxed structure and formation energy", "method": {"name": "r²SCAN", "program": "dft", "known_error": "On alloys and other crystals with few anions or none in our tests, it missed measured formation enthalpies by 0.05 eV per atom and volumes by 1.5% on average. Its competing phases and elements may have used any of our builds. Put on one zero, their energies agreed within 0.13 meV per atom in nine of ten, but about one magnetic run in fifty ended in another state."}, "notes": ["A learned potential took the relaxation's first steps, and DFT finished it. No distortion of lower symmetry was looked for, except any that an order of spins or orbitals brings, so the crystal may be unstable against one.", "The hull is built from a list of measured and predicted phases of these elements, in the same method. Most of those were relaxed by a learned potential and then loosely by DFT, which in a few left the potential's cell as it was.", "In our tests the cohesive energies of 22 transition metals missed by 0.4 eV per atom on average, and a compound carries its elements' errors in proportion.", "The states at the Fermi level are averaged over about 0.1 eV.", "The formation energy is relative to hcp Y (ferromagnetic in r²SCAN, unlike the real metal; the moments lower that metal by about 40 meV per Y atom), hcp Sc (ferromagnetic in r²SCAN, unlike the real metal; the moments lower that metal by about 40 meV per Sc atom) and α-Ga.", "Our list of phases has no other structure of this formula, so none was compared.", "r²SCAN can give a metal moments that are too large, or that the real one lacks, and can choose the wrong order."], "values": {"formation_energy_eV_per_atom": -0.31, "energy_above_hull_meV_per_atom": 122, "cohesive_energy_eV_per_atom": 4.09, "band_gap_eV": 0.0, "states_at_fermi_level_per_eV_per_atom": 0.56, "unenhanced_sommerfeld_coefficient_mJ_per_K2_per_mol_of_atoms": 1.31, "density_g_per_cm3": 4.61, "volume_Å3_per_atom": 26.35, "magnetic_order": "antiferromagnetic", "kind_of_order_is_decided_in_this_method": true, "net_moment_μB_per_formula_unit": 0.0, "dimensions_of_bonding": 3, "is_polar": false, "nearest_neighbours_Å": {"Y–Ga": 3.09, "Y–Sc": 3.46}, "neighbours": {"Y": "4 Ga at 3.09 Å, 4 Sc at 3.46 Å and 5 Y (4 at 3.55 and 1 at 3.61 Å)", "Sc": "8 Y at 3.46 Å and 4 Sc at 3.55 Å [cuboctahedron]", "Ga": "8 Y at 3.09 Å"}, "shortest_distances_of_other_pairs_Å": {"Ga–Ga": 3.55}, "lowest_mixture_of_other_formulas": [{"formula": "YScGa", "space_group": "Pnma", "share_of_atoms": 0.75, "formation_energy_eV_per_atom": -0.575, "structure_is_by_analogy": true}, {"formula": "Y", "share_of_atoms": 0.25}], "energy_above_that_mixture_meV_per_atom": 122}, "structure": {"cell": {"a": 3.551, "c": 8.355}, "sites": [["Y", "2g", 0, 0, 0.2843], ["Sc", "1c", 0.5, 0.5, 0], ["Ga", "1d", 0.5, 0.5, 0.5]], "relaxed_in": "r²SCAN", "before_relaxation": {"source": "a calculated one from the Alexandria database", "space_group": "P4/mmm", "cell": {"a": 3.492, "c": 8.569}, "sites": [["Y", "2g", 0, 0, 0.281], ["Sc", "1c", 0.5, 0.5, 0], ["Ga", "1d", 0.5, 0.5, 0.5]]}}, "run_times": {"relaxation_and_ground_state": ["The learned potential PET-MAD, first guess at the structure, which DFT may not use (4 atoms): 14 s on 4 vCPUs (Intel Xeon).", "r²SCAN single point, 8 runs: from 7 s (4 atoms, 432 k-points, light settings) to 1.8 min (8 atoms, 256 k-points, spin-polarised, light settings) on 4 vCPUs (Intel Xeon), summing to 4.1 min.", "r²SCAN single point, 3 runs (spin-polarised): from 10 s to 27 s (both of those: 16 atoms, 128 k-points, light settings) on 16 vCPUs, summing to 50 s.", "r²SCAN relaxation (4 atoms, 384 k-points, spin-polarised, 5 steps): 38 s on 4 vCPUs (Intel Xeon).", "r²SCAN relaxation, 2 runs (spin-polarised, 5 steps): 11 s (8 atoms, 256 k-points) and 37 s (4 atoms, 2,028 k-points) on 16 vCPUs.", "r²SCAN single point, 2 runs (8 atoms, spin-polarised, light settings): 59 s (243 k-points) and 65 s (216 k-points) on 4 vCPUs (Intel Xeon).", "r²SCAN single point with band energies (8 atoms, 1,014 k-points, bands at 130 k-points, spin-polarised): 53 s on 16 vCPUs (Intel Xeon).", "Together these used 68 vCPU-minutes."]}}